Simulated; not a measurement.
{"formula": "BaVO2(PO4)", "space_group": "P2_1/c", "property": "Seebeck coefficient against doping and temperature", "of": {"carriers": "holes"}, "method": {"name": "Boltzmann equation at a constant relaxation time, on r²SCAN's bands with spin–orbit coupling", "program": "The DFT code and BoltzTraP2 26.3.1", "known_error": "In our only tests with gaps over 1 eV in r²SCAN, on three oxides and TiCoSb, whose gaps reach 2.2 eV, it fell short of all 14 measured coefficients, typically by a third. Our checks add no k-points between the lines that a note describes, so a value can occasionally be off by several times what they show, above all where many bands cross near an edge, as in a supercell."}, "notes": ["Each mass is that of one parabolic band with as many holes and the same conductivity or Seebeck coefficient.", "The values without an axis are for grains of all orientations side by side. In so low a symmetry the axes are the conductivity's principal ones, which are found anew at each doping and temperature.", "While one sign of carrier conducts, the coefficient depends on how the relaxation time changes with energy, and not on its length. The second set of values has scattering in proportion to the density of states, which in doped crystals missed measurements by more, nearly always falling short, and sometimes had the wrong sign.", "Doping only moves the Fermi level in the static crystal's bands, which is crude at 10²¹ per cm³. Phonon drag and polarons are left out, and whether the crystal can be so doped or so heated isn't calculated.", "The remaining notes are on the crystal's structure and ground state.", "In our tests on thirteen oxides of pentavalent V, the gap in r²SCAN was from 13% narrower than the measured one to 30% wider, and more often wider."], "caution": "Some of these results are doubtful; see the notes after them.", "structure": {"cell": {"a": 5.704, "b": 10.027, "c": 8.69, "beta": 91.11}, "sites": [["Ba", "4e", 0.1497, 0.1903, 0.0865], ["V", "4e", 0.3442, 0.5875, 0.0849], ["P", "4e", 0.3474, 0.6163, 0.7201], ["O", "4e", 0.0975, 0.6296, 0.1601], ["O", "4e", 0.1289, 0.5859, 0.6255], ["O", "4e", 0.2845, 0.6689, 0.884], ["O", "4e", 0.311, 0.0675, 0.516], ["O", "4e", 0.4862, 0.0181, 0.2339], ["O", "4e", 0.4936, 0.2238, 0.8515]], "relaxed_in": "r²SCAN", "starting_structure": "a measured one from the Crystallography Open Database"}, "values": {"net_doping_per_cm3": [1e+18, 1e+19, 1e+20, 1e+21], "seebeck_coefficient_microvolt_per_K": {"300 K": [661, 463, 268, 91], "600 K": [746, 548, 350, 160], "900 K": [799, 601, 403, 209]}, "seebeck_coefficient_with_scattering_by_density_of_states_microvolt_per_K": {"300 K": [606, 408, 212, 31], "600 K": [694, 495, 298, 104], "900 K": [748, 550, 352, 157]}, "seebeck_coefficient_by_axis_microvolt_per_K": {"best conducting": {"300 K": [655, 457, 261, 75], "600 K": [731, 532, 334, 140], "900 K": [780, 581, 383, 188]}, "second": {"300 K": [null, null, null, null], "600 K": [null, null, null, null], "900 K": [null, null, null, null]}, "third": {"300 K": [664, 466, 272, 99], "600 K": [746, 548, 350, 157], "900 K": [798, 599, 401, 207]}}, "conductivity_over_relaxation_time_1e18_per_ohm_m_s": {"300 K": [0.0058, 0.058, 0.55, 3.9], "600 K": [0.0029, 0.029, 0.28, 2.3], "900 K": [0.0018, 0.018, 0.18, 1.6]}, "conductivity_over_relaxation_time_by_axis_1e18_per_ohm_m_s": {"best conducting": {"300 K": [0.0098, 0.098, 0.94, 6.2], "600 K": [0.0045, 0.045, 0.44, 3.4], "900 K": [0.0026, 0.026, 0.25, 2.2]}, "second": {"300 K": [null, null, null, null], "600 K": [null, null, null, null], "900 K": [null, null, null, null]}, "third": {"300 K": [0.0035, 0.035, 0.33, 2.4], "600 K": [0.0018, 0.018, 0.17, 1.4], "900 K": [0.0011, 0.011, 0.11, 0.95]}}, "fermi_level_below_the_valence_band_top_eV": {"300 K": [-0.14, -0.08, -0.02, 0.06], "600 K": [-0.35, -0.24, -0.11, 0.02], "900 K": [-0.59, -0.41, -0.23, -0.05]}, "conductivity_mass_in_electron_masses": {"300 K": [4.9, 4.9, 5.1, 7.3], "600 K": [9.7, 9.7, 10, 12], "900 K": [16, 16, 16, 18]}, "seebeck_mass_in_electron_masses": {"300 K": [3.7, 3.7, 3.6, 3.2], "600 K": [3.5, 3.5, 3.5, 3.3], "900 K": [3.6, 3.6, 3.5, 3.5]}, "highest_power_factor_over_relaxation_time_1e10_W_per_m_K2_s": {"300 K": 4.9, "600 K": 6.0, "900 K": 6.8}, "doping_at_that_power_factor_per_cm3": {"300 K": 3e+20, "600 K": 7e+20, "900 K": 1e+21}, "seebeck_coefficient_at_that_power_factor_microvolt_per_K": {"300 K": 178, "600 K": 193, "900 K": 209}, "gap_of_these_bands_eV": 2.8}, "ground_state": {"method": "r²SCAN", "program": "dft", "energy_above_hull_meV_per_atom": 0, "magnetic_order": "none"}, "notes_on_the_results": {"notes": ["The bands have a gap of 2.80 eV, against a gap of 2.80 eV without spin–orbit coupling.", "Within 0.3 eV of their top, the valence bands have maxima at Γ (one valley), at the zone-boundary point k = (0, 0.5, 0) (one valley, 0.08 eV lower), at the zone-boundary point k = (0.5, 0.5, −0.5) (one valley, 0.20 eV lower), at the zone-boundary point k = (0.5, 0.5, −0.5) (one valley, 0.21 eV lower) and further off at other points. Here k is in the reciprocal axes of the conventional cell. Valleys with a barrier of under 15 meV between them count as one. Where two bands cross, the interpolation can make the crossing look like a valley.", "The sums count the calculated bands' states within 1.2 eV of the band edges, with BoltzTraP2's limit on the Fermi function's argument (fd._FD_XMAX) set to 60. For the second set, our script finds the mean squared velocity at each energy in bins of 0.005 meV, on up to eight randomly shifted k-meshes.", "BoltzTraP2 interpolated the bands from 105 k-points that symmetry leaves distinct, and misses further points near the edges by about 2 meV. The crystal's lattice planes lie up to 10.0 Å apart, so each k-point near a band edge was put on a line of 12 across the zone, at right angles to those planes. As a check, the sums were repeated with lines of half as many, and with a Fourier series that is smoother from one line to the next, each time with other random shifts. That changes the given tables of Seebeck coefficients and conductivities by 4% or less, with a coefficient's size taken as at least 86 μV/K and at most 500. Any that it changes by over 5%, or doesn't give, is null, as is an axis's coefficient wherever its conductivity is. So is any mass or power factor that rests on one, or itself changes by over 10%, or whose best doping isn't settled.", "The highest power factor is sought among the dopings of 10¹⁷ to 10²¹ per cm³ that give the coefficient the carriers' own sign, and leave the Fermi level within 0.5 eV of the gap. At 900 K it is still rising at one of those limits."]}, "run_times": {"this_property": ["r²SCAN+SOC single point with band energies, 2 runs (36 atoms, 24 k-points): 50 s (bands at 30 k-points) and 62 s (bands at 40 k-points) on 16 vCPUs (AMD EPYC).", "r²SCAN+SOC single point with band energies (36 atoms, 24 k-points, bands at 81 k-points): 3.8 min on 16 vCPUs (Intel Xeon).", "BoltzTraP2, band interpolation and Boltzmann transport, 3 runs (36 atoms, 28 bands): from 19 s (105 irreducible k-points) to 22 s (60 irreducible k-points) on 4 vCPUs (AMD EPYC), summing to 63 s.", "BoltzTraP2, band interpolation and search for valleys (36 atoms, 28 bands, 30 irreducible k-points): 2 s on 4 vCPUs (AMD EPYC).", "Together these used 96 vCPU-minutes."]}}